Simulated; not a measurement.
{"formula": "CaV5O7", "space_group": "P2_1/c", "property": "band gap and magnetic moments under pressure", "method": {"name": "r²SCAN+U (U = 1 eV on V), from cells of slightly less and more volume with the shape and atoms relaxed, at 0 K", "program": "dft", "known_error": "In our tests of r²SCAN on nine mostly stiff crystals without moments, the gap's dE/d ln V was on average 1.0 eV from the measured one and its dE/dP 7 meV per GPa, though a soft crystal's error per GPa can be many times that, and those tests say nothing of a magnet's slopes."}, "notes": ["The remaining notes are on the crystal's structure and ground state.", "In our tests on oxides, the gap in r²SCAN with a U missed measured ones by 0.5 eV on average, and was about as often too wide as too narrow.", "r²SCAN+U can choose the wrong magnetic order, or give one to a crystal that really has none.", "With a U, an order of the d orbitals can distort a crystal far more than it really does."], "caution": "The crystal's structure or ground state is in some doubt; see the notes after the results.", "values": {"gap_slope_with_pressure_meV_per_GPa": 6.3, "gap_slope_with_log_volume_eV": -1.12, "least_direct_gap_slope_with_log_volume_eV": 1.07, "log_moment_slope_with_log_volume": 0.31, "hydrostatic_bulk_modulus_GPa": 178}, "structure": {"cell": {"a": 5.256, "b": 17.794, "c": 6.066, "beta": 107.5}, "sites": [["Ca", "4e", 0.0778, 0.2497, 0.14], ["V", "4e", 0.041, 0.0739, 0.3832], ["V", "4e", 0.047, 0.0735, 0.8862], ["V", "4e", 0.4179, 0.6484, 0.4828], ["V", "4e", 0.4233, 0.6526, 0.9841], ["V", "4e", 0.4991, 0.001, 0.7495], ["O", "4e", 0.1591, 0.6725, 0.1683], ["O", "4e", 0.16, 0.6711, 0.6745], ["O", "4e", 0.2337, 0.5373, 0.4342], ["O", "4e", 0.2338, 0.5378, 0.934], ["O", "4e", 0.32, 0.109, 0.7029], ["O", "4e", 0.3244, 0.1081, 0.2105], ["O", "4e", 0.4237, 0.2499, 0.9817]], "relaxed_in": "r²SCAN+U (U = 1 eV on V)", "starting_structure": "a calculated one from the Materials Project"}, "ground_state": {"method": "r²SCAN+U", "program": "dft", "energy_above_hull_meV_per_atom": 17, "band_gap_eV": 0.13, "magnetic_order": "antiferromagnetic"}, "notes_on_the_results": {"notes": ["With 1% less and more volume (steps of 0.01 in ln V), and the shape and atoms relaxed, in the same magnetic order, the pressure changes by +1.84 and −1.73 GPa, which is a bulk modulus of 178 GPa. Each 1% of volume changes a by 0.28%, b by 0.45% and c by 0.30%, and the angles too.", "The r²SCAN+U gap changes by +10 meV when squeezed and by −13 meV when stretched, so dE/d ln V is −1.12 eV and dE/dP is 6.3 meV per GPa.", "The least direct gap changes by −10 meV when squeezed and by +11 meV when stretched, so its dE/d ln V is 1.07 eV and its dE/dP is −6.0 meV per GPa.", "The integral of the spin density's size, which is 0.95 μB per atom, changes by −0.30% when squeezed and by +0.31% when stretched, so d ln m/d ln V is 0.31.", "The remaining notes are on the crystal's structure and ground state.", "The crystal's structure is within 0.1 Å of space group P2_1/m.", "The crystal's relaxation began in space group Cm with 26 atoms in the primitive cell, and didn't keep that symmetry."]}, "run_times": {"this_property": ["r²SCAN+U relaxation in a fixed cell, 9 runs (52 atoms, 84 k-points, spin-polarised): from 10 min (4 steps) to 26 min (12 steps) on 16 vCPUs (AMD EPYC), summing to 2.7 h.", "r²SCAN+U single point with band energies, 3 runs (52 atoms, 84 k-points, bands at 167 k-points, spin-polarised): 6.6 to 8.3 min each on 16 vCPUs (AMD EPYC), summing to 22 min.", "Together these used 50 vCPU-hours."]}}